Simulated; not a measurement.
{"series": "Films of PdBi (space group P6_3/mmc) with diffuse faces", "what_changes": "the face and the current's direction", "about": "These values are gathered from the members' own records, and the series may have further members that aren't given here. A pair of members is compared in the methods that have both. The methods disagree on it if two put it in opposite orders, each by more than any stated margin, and it's otherwise too close to tell if one is within that margin. Signs are counted likewise. A percentage is null where the mean size is within the margin. Agreement between methods doesn't show that they're right.", "quantities": [{"quantity": "the resistivity at 10 nm and 295 K, in µΩ cm", "methods_and_checks": ["Plane-wave PAW DFT, on perfect crystals, each at its functional's own 0 K lattice. Each film or square line is a flawless single crystal at 295 K, with the bulk's bands, and with walls that are assumed to scatter every electron diffusely. Grain boundaries, liners, surface states and confinement are left out, so the narrowest widths only show that model's limit. It's solved in the relaxation-time approximation, in which each state takes the transport time of the nearest patch of the Fermi surface in the bulk's full Boltzmann solution for scattering by phonons. A mean is over 192 evenly spread orientations, as for long grains in series. This model passed its lab check on elemental metals' films. With diffuse faces the main method differed from 16 measured rises in resistivity of thin single-crystal films, of 6 elemental metals and nearly all from one laboratory, by 39% on average (12 too low), where our limit for passing is 50%, and gave about half of the one magnet's. It differed from 12 less certain values by a factor of 1.5 on average. An earlier study of this model missed a stricter limit on more films. Lines are unchecked. No compound has a firm check. The indices count a conventional cell whose a, b and c are 4.27, 4.27 and 5.74 Å."], "members": [{"member": "(0001), with the current along [11-20]", "r²SCAN": 16.6, "PBEsol": 16.3, "RPBE": 18.6, "r²SCAN with spin–orbit coupling": 20.8}, {"member": "(0001), with the current at right angles to [11-20]", "r²SCAN": 16.6, "PBEsol": 16.3, "RPBE": 18.6, "r²SCAN with spin–orbit coupling": 20.8}, {"member": "(10-10), with the current along [-12-10]", "r²SCAN": 14.5, "PBEsol": 14.2, "RPBE": 16.6, "r²SCAN with spin–orbit coupling": 18.1}, {"member": "(10-10), with the current at right angles to [-12-10]", "r²SCAN": 19.4, "PBEsol": 19.1, "RPBE": 22.4, "r²SCAN with spin–orbit coupling": 24.3}, {"member": "(11-20), with the current along [0001]", "r²SCAN": 20.7, "PBEsol": 20.2, "RPBE": 23.6, "r²SCAN with spin–orbit coupling": 25.9}, {"member": "(11-20), with the current at right angles to [0001]", "r²SCAN": 16.0, "PBEsol": 15.7, "RPBE": 18.1, "r²SCAN with spin–orbit coupling": 20.3}, {"member": "(10-11), with the current along [-12-10]", "r²SCAN": 15.6, "PBEsol": 15.3, "RPBE": 17.7, "r²SCAN with spin–orbit coupling": 19.6}, {"member": "(10-11), with the current at right angles to [-12-10]", "r²SCAN": 17.1, "PBEsol": 16.8, "RPBE": 19.6, "r²SCAN with spin–orbit coupling": 21.7}], "agreement": {"margin": 0.2, "all methods": {"on_each_member's_sign": {"agree": 8, "disagree": 0}, "on_each_pair's_order": {"agree": 27, "disagree": 0, "too_close_to_tell": 1}}, "PBEsol against r²SCAN": {"on_each_member's_sign": {"agree": 8, "disagree": 0}, "on_each_pair's_order": {"agree": 27, "disagree": 0, "too_close_to_tell": 1}, "mean_difference": -0.325, "mean_absolute_difference_as_percent_of_the_mean_size": 1.9, "mean_absolute_difference_in_changes_between_members_as_percent_of_their_mean_size": 2.1}, "RPBE against r²SCAN": {"on_each_member's_sign": {"agree": 8, "disagree": 0}, "on_each_pair's_order": {"agree": 27, "disagree": 0, "too_close_to_tell": 1}, "mean_difference": 2.34, "mean_absolute_difference_as_percent_of_the_mean_size": 13.7, "mean_absolute_difference_in_changes_between_members_as_percent_of_their_mean_size": 19.3}, "r²SCAN with spin–orbit coupling against r²SCAN": {"on_each_member's_sign": {"agree": 8, "disagree": 0}, "on_each_pair's_order": {"agree": 27, "disagree": 0, "too_close_to_tell": 1}, "mean_difference": 4.38, "mean_absolute_difference_as_percent_of_the_mean_size": 25.6, "mean_absolute_difference_in_changes_between_members_as_percent_of_their_mean_size": 25.9}}}]}